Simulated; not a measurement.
{"formula": "C4H7NO6", "space_group": "P2_1/c", "property": "band gap", "method": {"name": "HSE06, without phonons or spin–orbit coupling, but for the values that name the coupling", "program": "dft", "known_error": "In our tests on crystals of molecules or rare-gas atoms, HSE06's gap was 2 to 4.6 eV narrower than our G₀W₀'s and 3.8 narrower than one measured band gap, though 0.3 above one edge of absorption."}, "notes": ["HSE06's band edges were sought on its k-mesh, at points where the ground state's bands lie at or near their edges, and where its own levels pointed to a narrower gap. So a place that symmetry doesn't fix is usually taken from those bands, and is only rough.", "Coordinates of k are in the reciprocal axes of the conventional cell."], "structure": {"cell": {"a": 10.313, "b": 5.608, "c": 11.395, "beta": 111.57}, "sites": [["C", "4e", -0.0006, 0.1935, 0.1203], ["C", "4e", 0.1295, 0.1584, 0.6748], ["C", "4e", 0.4245, 0.0109, 0.098], ["C", "4e", 0.4938, 0.2407, 0.6203], ["H", "4e", 0.1066, -0.028, 0.6843], ["H", "4e", 0.1891, 0.7031, 0.4972], ["H", "4e", 0.1874, 0.1718, 0.6119], ["H", "4e", 0.1726, 0.2193, 0.8643], ["H", "4e", 0.2333, 0.065, 0.2958], ["H", "4e", 0.316, 0.1765, 0.83], ["H", "4e", 0.4456, 0.5957, 0.0986], ["O", "4e", 0.0011, 0.0192, 0.8561], ["O", "4e", 0.1079, 0.685, 0.9541], ["O", "4e", 0.2951, 0.0019, 0.0563], ["O", "4e", 0.38, 0.7166, 0.8332], ["O", "4e", 0.4007, 0.0713, 0.5817], ["O", "4e", 0.4922, 0.1632, 0.8768], ["N", "4e", 0.2175, 0.2546, 0.7993]], "relaxed_in": "r²SCAN+rVV10", "starting_structure": "a measured one from the Crystallography Open Database"}, "values": {"band_gap_eV": 5.06, "gap_type": "indirect", "valence_top_at": "zone-boundary point k = (0, 0.5, 0)", "conduction_bottom_at": "near k = (0.5, 0.06, 0)", "least_direct_gap_eV": 5.27, "least_direct_gap_at": "near k = (0.5, 0.19, 0)", "band_gap_with_spin_orbit_eV": 5.06}, "ground_state": {"method": "r²SCAN+rVV10", "program": "dft", "energy_above_hull_meV_per_atom": 100, "band_gap_eV": 3.71, "magnetic_order": "none"}, "notes_on_the_results": {"notes": ["Spin–orbit coupling doesn't change the gap in r²SCAN on this structure, and so is taken not to change HSE06's.", "The remaining notes are on the crystal's structure and ground state.", "Its volume ends 7% smaller than in the measured structure from which it began. The calculation leaves out thermal and zero-point expansion."]}, "run_times": {"this_property": ["HSE06 single point with band energies (72 atoms, 12 k-points, bands at 8 k-points): 64 s on 16 vCPUs (Intel Xeon).", "r²SCAN single point, 2 runs (72 atoms): 12 s (16 k-points) and 23 s (60 k-points) on 16 vCPUs (Intel Xeon).", "r²SCAN single point with band energies, 3 runs (72 atoms, 16 k-points): from 24 s (bands at 16 k-points) to 61 s (bands at 57 k-points) on 16 vCPUs (Intel Xeon), summing to 1.9 min.", "r²SCAN+SOC single point with band energies (72 atoms, 16 k-points, with a search for the band edges over many further k-points): 43 s on 16 vCPUs (Intel Xeon).", "Together these used 68 vCPU-minutes.", "Of these, the runs added for a study of the band edges with spin–orbit coupling (methods run: r²SCAN, r²SCAN+SOC) used 51 vCPU-minutes.", "A calculation may also rest on runs that weren't added for it."]}}